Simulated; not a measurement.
{"formula": "Ti2Co", "space_group": "Fd-3m", "property": "Bader charges", "method": {"name": "r²SCAN, with Bader's analysis of the density", "program": "our DFT code", "known_error": "In our tests on over 100 crystals, our DFT code's and VASP's mean charges of an element differed by 0.01 e in the median, and by about 0.3 e at most, in perchlorates, where our DFT code's match a calculation with all the electrons."}, "notes": ["Sites are numbered by element in the order of the structure's list, and are given only where an element's atoms differ by 0.05 e or more.", "A Bader charge is not an oxidation state: in a salt it's usually smaller, and in an alloy it also counts how the atoms share the space.", "Our own script averages the atoms' charges, and gives any maximum of the density on a bond between two like atoms of a non-metal or metalloid to those atoms.", "Electrons between the atoms, as in an electride, count as an atom's unless the density has a maximum there.", "The remaining notes are on the crystal's structure and ground state.", "r²SCAN puts the magnetic metals Cr, Fe and Co too low in energy beside many of their compounds, so one that has been made can seem unstable, most of all where that element is among its competing phases."], "caution": "The crystal's structure or ground state is in some doubt; see the notes after the results.", "structure": {"origin_choice": 2, "cell": {"a": 11.191}, "sites": [["Ti", "16c", 0, 0, 0], ["Ti", "48f", 0.4381, 0.125, 0.125], ["Co", "32e", 0.215, 0.215, 0.215]], "relaxed_in": "r²SCAN", "starting_structure": "a calculated one from the Materials Project"}, "values": {"mean_charges_e": {"Ti": 0.97, "Co": -1.95}, "charges_of_unlike_sites_e": {"Ti1": 1.14, "Ti2": 0.92}, "mean_basin_volumes_Å3": {"Ti": 12.2, "Co": 19.4}}, "ground_state": {"method": "r²SCAN", "program": "our DFT code", "energy_above_hull_meV_per_atom": 65, "magnetic_order": "antiferromagnetic"}, "notes_on_the_results": {"notes": ["The remaining notes are on the crystal's structure and ground state.", "Another structure of this formula, one built by analogy with a form of Ti₂Rh, in space group I4/mmm, lies 51 meV per atom below the crystal.", "DFT often gives a metal weak moments that the real one lacks, so this one's may not be real."]}, "run_times": {"this_property": ["Our DFT code, r²SCAN single point with Bader charges (24 atoms, 7×7×7 k-mesh, spin-polarised): 2.5 min on 16 vCPUs (AMD EPYC)."]}}